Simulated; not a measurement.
{"formula": "Ba2BeH6", "space_group": "P-3m1", "property": "refractive index and optical absorption", "method": {"name": "r²SCAN by independent particles, moved to HSE06's gap, without excitons, local fields, phonons or spin–orbit coupling", "program": "dft", "known_error": "In our tests on 54 crystals with direct gaps over 1.2 eV, it missed the refractive index measured below the gap by 3% on average, while Abbe numbers were about a quarter too high, and absorption near the edge was often only half the measured."}, "notes": ["The onsets share the error of HSE06's gap. In our tests on 150 semiconductors to which it gave 1 to 4 eV, HSE06 missed the measured gap by 0.3 eV on average, and was up to about 1 eV too narrow in ionic ones.", "The remaining notes are on the crystal's structure and ground state.", "The gap in r²SCAN is typically 20 to 30% too narrow, by our tests."], "values": {"refractive_index_at_long_wavelengths": 2.21, "electronic_permittivity": 4.9, "refractive_index_at_589_nm": 2.33, "refractive_index_at_589_nm_by_polarisation": {"across c": 2.35, "along c": 2.28}, "birefringence_at_long_wavelengths": 0.066, "birefringence_at_589_nm": 0.075, "abbe_number": 14, "onset_of_direct_absorption_at_1_per_μm_eV": 3.55, "onset_above_band_gap_eV": 0.53, "onset_of_direct_absorption_at_10_per_μm_eV": 3.93, "direct_absorption_at_589_nm_per_μm": 0, "efficiency_of_an_ideal_solar_cell_0.5_μm_thick_by_direct_absorption_percent": 0.9}, "structure": {"cell": {"a": 5.32, "c": 4.537}, "sites": [["Ba", "2d", "1/3", "2/3", 0.2604], ["Be", "1a", 0, 0, 0], ["H", "6i", 0.1525, 0.8475, 0.7988]], "relaxed_in": "r²SCAN", "starting_structure": "a guess, made by putting other elements into another crystal's structure, and relaxing or resizing it with learned potentials"}, "ground_state": {"method": "r²SCAN", "program": "dft", "energy_above_hull_meV_per_atom": 97, "magnetic_order": "none"}, "notes_on_the_results": {"notes": ["Every transition is moved up by 0.41 eV, which makes the least direct gap 3.51 eV, as in HSE06. The band gap in HSE06 is 3.01 eV, and without phonons nothing is absorbed between the two.", "The transition across r²SCAN's least direct gap, at Γ, is forbidden or nearly so: its Kane energy 2|p|²/m is under 0.01 eV. The first transition at that point whose mean Kane energy is 1 eV or more lies 1.25 eV higher.", "The polarisations' onsets lie close together: their spread, from where one reaches 1 per μm to where all do, is 0.04 eV.", "Up to 11 eV, the mean ε₂, smoothed by 0.1 eV, has peaks of 9.5 at 5.1 eV and 6.6 at 7.0 eV.", "Sunlight (AM1.5G) offers 1.8 mA/cm² above the band gap of 3.01 eV, of which a film 500 nm thick on a mirror, with no reflection at its front, absorbs 0.4 by direct transitions. With only the radiative loss of a perfect absorber with that gap, a film's efficiency would be 0.9%. With so indirect a gap a real film also absorbs with a phonon's help, as silicon does, and could be far more efficient."]}, "run_times": {"this_property": ["HSE06 single point with band energies (9 atoms, 5×5×5 k-mesh, bands at 4 k-points): 42 s on 16 vCPUs (Intel Xeon).", "r²SCAN single point with independent-particle optics (9 atoms, 162 k-points, 50 bands, k·p interpolation between the k-points): 24 s on 4 vCPUs (Intel Xeon).", "r²SCAN single point with independent-particle optics (9 atoms, 162 k-points, 1 k-point for the optics, 25 empty bands): 8 s on 4 vCPUs (Intel Xeon).", "Together these used 13 vCPU-minutes."]}}